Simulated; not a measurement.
{"formula": "K2SrCeSe4", "space_group": "P2/m", "property": "phonon spectrum", "method": {"name": "harmonic phonons by finite displacements in r²SCAN+rVV10", "program": "The DFT code for the forces and phonopy 4.13 for the interpolation, with our own scripts for the force constants and sums", "known_error": "In our tests of r²SCAN on insulators without moments, the highest optical frequency at Γ, without any longitudinal shift, was typically 1.3% from the measured one (91 crystals) and the entropy at 298 K 1.2% (62), with nine in ten within about 6 and 4%, but one soft polar mode was 30% too low."}, "notes": ["The force constants are from frozen waves at 8 distinct wavevectors, on a superlattice that is at least 8 Å across.", "The LO–TO splitting is from Born charges and ε∞ found by perturbation theory with r²SCAN.", "The optical frequencies at Γ are without the shift of the longitudinal modes.", "On a superlattice under 10 Å across the displacements may be off by 5% or more, since it has few of the long waves on which they rest.", "The sums over the modes are given whether or not the crystal survives to each temperature, and leave out anharmonicity and thermal expansion.", "An instability between the calculated wavevectors could be missed, as could a weak one to a uniform strain.", "The Debye temperature is that of a Debye spectrum with the same mean frequency, and can lie far from the usual one, which rests on the sound waves.", "The dispersion's lines are in the reciprocal axes of the conventional cell, and run from Γ up to the wave that doubles the primitive cell. A point with * is interpolated, which is least sure for the lowest branches, and can make a real mode imaginary. At ζ = 0 the longitudinal modes have their shift for that direction. On a superlattice under 10 Å across, a low mode with * can be off by half or more, as one was in our test of HfVGe.", "Wavevectors q are in the reciprocal axes of the conventional cell.", "The remaining notes are on the crystal's structure and ground state.", "r²SCAN leaves the 4f electron of trivalent Ce at the Fermi level, which can make an insulator a metal. A partly filled 4f shell has several states in r²SCAN, and a calculation can end in one that is up to 0.1 eV per atom above the lowest."], "caution": "The crystal's structure or ground state is in some doubt; see the notes after the results.", "structure": {"cell": {"a": 7.556, "b": 4.368, "c": 7.915, "beta": 108.34}, "sites": [["K", "1a", 0, 0, 0], ["K", "1e", 0.5, 0.5, 0], ["Sr", "1f", 0, 0.5, 0.5], ["Ce", "1g", 0.5, 0, 0.5], ["Se", "2m", 0.2623, 0, 0.7138], ["Se", "2n", 0.281, 0.5, 0.2903]], "relaxed_in": "r²SCAN+rVV10", "starting_structure": "a calculated one from the Alexandria database"}, "values": {"has_imaginary_modes": false, "highest_frequency_cm-1": 214, "optical_frequencies_at_gamma_cm-1": [63, 68, 88, 91, 102, 112, 115, 115, 115, 116, 125, 131, 136, 137, 139, 152, 155, 161, 168, 178, 188], "highest_longitudinal_frequency_at_gamma_cm-1": 214, "frequencies_at_zone_boundary_cm-1": {"q = (0, 0, 1/2)": [37, 38, 58, 77, 77, 78, 79, 88, 103, 107, 113, 114, 119, 129, 131, 139, 143, 145, 147, 150, 161, 178, 191, 202], "q = (1/2, 0, 1/2)": [40, 43, 45, 51, 68, 78, 90, 96, 112, 116, 117, 119, 121, 128, 131, 133, 142, 147, 152, 157, 171, 173, 183, 194], "q = (1/2, 0, 0)": [45, 50, 59, 64, 72, 82, 90, 90, 98, 101, 112, 113, 119, 129, 131, 139, 145, 148, 148, 159, 162, 174, 193, 202], "q = (1/2, 1/2, 1/2)": [58, 63, 64, 68, 90, 95, 104, 110, 110, 114, 115, 119, 119, 122, 132, 135, 136, 140, 159, 159, 163, 167, 180, 186], "q = (0, 1/2, 1/2)": [64, 68, 84, 84, 95, 95, 95, 102, 104, 112, 113, 114, 123, 126, 128, 143, 147, 149, 155, 161, 162, 166, 172, 174], "q = (0, 1/2, 0)": [64, 68, 81, 83, 86, 94, 97, 106, 114, 116, 117, 117, 122, 124, 133, 133, 142, 146, 153, 159, 168, 169, 172, 174], "q = (1/2, 1/2, 0)": [68, 74, 78, 81, 82, 87, 101, 103, 110, 112, 113, 119, 123, 124, 128, 143, 144, 148, 150, 151, 164, 168, 176, 182]}, "dispersion_cm-1": {"(ζ, 0, 0)": {"ζ = 0": [0, 0, 0, 63, 69, 90, 91, 102, 112, 115, 115, 115, 116, 125, 131, 136, 139, 144, 152, 161, 167, 177, 185, 207], "ζ = 1/8*": [14, 15, 22, 64, 69, 90, 90, 100, 107, 113, 114, 117, 123, 126, 131, 134, 137, 146, 151, 159, 167, 179, 185, 206], "ζ = 1/4*": [27, 30, 43, 65, 69, 86, 89, 98, 99, 112, 116, 117, 122, 130, 130, 130, 141, 148, 149, 158, 166, 178, 188, 205], "ζ = 3/8*": [39, 42, 61, 63, 68, 83, 90, 92, 98, 108, 112, 115, 118, 129, 130, 136, 146, 147, 148, 158, 164, 175, 191, 203], "ζ = 1/2": [45, 50, 59, 64, 72, 82, 90, 90, 98, 101, 112, 113, 119, 129, 131, 139, 145, 148, 148, 159, 162, 174, 193, 202]}, "(0, ζ, 0)": {"ζ = 0": [0, 0, 0, 63, 69, 88, 91, 101, 112, 115, 115, 115, 116, 125, 135, 137, 139, 147, 155, 161, 168, 178, 188, 202], "ζ = 1/8*": [21, 25, 40, 67, 80, 87, 93, 98, 105, 110, 114, 118, 123, 127, 135, 139, 141, 148, 153, 158, 167, 173, 185, 201], "ζ = 1/4*": [40, 50, 73, 75, 87, 93, 94, 97, 104, 106, 109, 123, 125, 128, 132, 145, 147, 147, 151, 155, 159, 168, 179, 196], "ζ = 3/8*": [55, 70, 73, 86, 89, 97, 97, 101, 104, 105, 121, 122, 126, 128, 129, 136, 146, 149, 152, 153, 159, 169, 174, 186], "ζ = 1/2": [64, 68, 81, 83, 86, 94, 97, 106, 114, 116, 117, 117, 122, 124, 133, 133, 142, 146, 153, 159, 168, 169, 172, 174]}, "(0, 0, ζ)": {"ζ = 0": [0, 0, 0, 63, 69, 89, 91, 102, 112, 115, 115, 116, 119, 125, 131, 136, 139, 143, 152, 158, 161, 175, 183, 206], "ζ = 1/8*": [12, 13, 19, 65, 69, 88, 90, 102, 107, 112, 114, 120, 123, 126, 131, 135, 137, 144, 151, 157, 160, 177, 183, 206], "ζ = 1/4*": [24, 25, 37, 70, 72, 84, 86, 99, 102, 109, 116, 119, 126, 129, 130, 131, 139, 143, 149, 156, 160, 179, 185, 204], "ζ = 3/8*": [33, 34, 52, 75, 75, 79, 81, 92, 104, 107, 115, 117, 118, 129, 130, 136, 143, 143, 147, 153, 161, 178, 189, 203], "ζ = 1/2": [37, 38, 58, 77, 77, 78, 79, 88, 103, 107, 113, 114, 119, 129, 131, 139, 143, 145, 147, 150, 161, 178, 191, 202]}}, "density_of_states": {"bin_width_cm-1": 20, "percent_of_modes": [0, 2, 6, 10, 15, 17, 17, 19, 9, 6, 1]}, "mean_frequency_cm-1": 120, "mean_frequency_by_element_cm-1": {"K": 118, "Sr": 122, "Ce": 123, "Se": 120}, "debye_temperature_of_the_mean_frequency_K": 230, "widest_gap_cm-1": 0, "zero_point_energy_meV_per_atom": 22.3, "vibrational_free_energy_meV_per_atom": {"50 K": 21, "100 K": 16, "200 K": -9, "298 K": -46, "600 K": -203, "1000 K": -471}, "vibrational_entropy_J_per_K_mol_atoms": {"50 K": 5.4, "100 K": 16.1, "200 K": 31.1, "298 K": 40.6, "600 K": 57.8, "1000 K": 70.5}, "isochoric_heat_capacity_J_per_K_mol_atoms": {"50 K": 10.8, "100 K": 19.4, "200 K": 23.3, "298 K": 24.2, "600 K": 24.8, "1000 K": 24.9}, "isochoric_specific_heat_at_298_K_J_per_g_K": 0.311, "mean_on_site_force_constant_N_per_m": {"K": 34, "Sr": 86, "Ce": 147, "Se": 73}, "rms_displacement_along_one_axis_at_298_K_Å": {"K": 0.136, "Sr": 0.104, "Ce": 0.091, "Se": 0.106}, "rms_displacement_along_one_axis_at_0_K_Å": {"K": 0.063, "Sr": 0.044, "Ce": 0.036, "Se": 0.046}, "rms_displacement_by_axis_at_298_K_Å": {"K": {"a": 0.144, "b": 0.138, "c": 0.129}, "Sr": {"a": 0.095, "b": 0.099, "c": 0.115}, "Ce": {"a": 0.089, "b": 0.084, "c": 0.098}, "Se": {"a": 0.105, "b": 0.104, "c": 0.107}}}, "ground_state": {"method": "r²SCAN+rVV10", "program": "dft", "energy_above_hull_meV_per_atom": 13, "magnetic_order": "none"}, "notes_on_the_results": {"notes": ["The zone's boundary is listed only where a wave doubles the cell. The softest mode there has 54% of its kinetic energy on Se, 29% on Ce and 17% on Sr, and moves the atoms mostly along a.", "The spectrum has no gap wider than 6 cm⁻¹.", "The remaining notes are on the crystal's structure and ground state.", "At its size, the gap in r²SCAN+rVV10 is typically 20 to 40% too narrow, by our tests, and can be under half the real one.", "Its Ce comes out tetravalent, with no moment, which is doubtful in a compound without N, O, F or Cl: in our tests Ce was trivalent in all 30 such compounds that had a gap and a measured structure, though most of their formulas ask for that. So the real crystal, if it exists, may have moments on Ce, and then a narrower gap or none, whatever the method's usual error."]}, "run_times": {"this_property": ["r²SCAN+rVV10 single point, 78 runs: from 13 s (8 atoms, 256 k-points) to 2.2 min (16 atoms, 128 k-points) on 16 vCPUs, summing to 60 min.", "r²SCAN DFPT permittivity and Born charges with their ground state (8 atoms, 100 k-points, 240-point k-mesh for the field's response in a reduced basis, 864-point k-mesh for the sum of the electric susceptibility): 10 min on 16 vCPUs (Intel Xeon).", "phonopy, phonon spectrum and thermal properties from given force constants (8 atoms): 2 s on 4 vCPUs (AMD EPYC).", "phonopy, phonon density of states from given force constants (8 atoms): 1 s on 4 vCPUs (AMD EPYC).", "phonopy, phonon dispersion from given force constants (8 atoms): 1 s on 4 vCPUs (AMD EPYC).", "Together these used 19 vCPU-hours."]}}